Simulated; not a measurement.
{"formula": "SrAgF6", "space_group": "P-1", "property": "orbital make-up of the electronic states", "method": {"name": "r²SCAN, with Löwdin's projections of the states", "program": "our DFT code", "known_error": "In our tests on 61 crystals, our DFT code and VASP agreed within 0.05 eV on a centre and 1 point on a share nine times in ten, but another choice of orbitals often changes a share by 10 to 60% of itself, and typically moves a centre by 0.1 eV, or by 0.3 for an early metal's d and 0.7 for a metal's p."}, "notes": ["Our DFT code projects the states on free atoms' orbitals, made orthogonal by Löwdin's method, and our own script averages over energy, so counts and shares are approximate.", "A shell's centre is the mean energy of the middle 80% of its filled states, over all its element's atoms, and its marks are the means around their 10% and 90% points. Its count includes its share of the bonds, so a formally empty shell has one too.", "What a shell has below the lowest energy that is counted, as in the 2s bands of N, O and F, is left out, so its count can be short.", "Energies are from the valence-band top, and states are counted down to −12 eV. A shell may have gaps between its marks, so its centre is a mean and needn't be a level. Weight in a distant band can pull a mark far out, and the centre too.", "The shares of the highest filled and the lowest empty state are means over any states that are degenerate with them. Those within 0.3 eV can differ, since a flatter band nearby can outweigh that state.", "The rest of the states lies in shells that aren't named, such as most elements' outer s, or in no orbital, as between the atoms. Most metals' empty p shells aren't projected on, so their neighbours' counts and shares take in part of that weight.", "The empty d shell of Sr is projected on for the shares, and not for the counts.", "The d shell of Sr is wide enough to take in part of the neighbours' states, so its weight in the filled states can be too high.", "The remaining notes are on the crystal's structure and ground state.", "r²SCAN can choose the wrong magnetic order, or give one to a crystal that really has none."], "caution": "The crystal's structure or ground state is in some doubt; see the notes after the results.", "structure": {"cell": {"a": 4.518, "b": 6.111, "c": 4.838, "alpha": 101.15, "beta": 82.37, "gamma": 127.31}, "sites": [["Ag", "1a", 0, 0, 0], ["Sr", "1g", 0, 0.5, 0.5], ["F", "2i", 0.1124, 0.7556, 0.0603], ["F", "2i", 0.2889, 1.0472, 0.6554], ["F", "2i", 0.4157, 0.3576, 0.2543]], "relaxed_in": "r²SCAN", "starting_structure": "a calculated one from the Alexandria database"}, "values": {"filled_shells": {"Ag 4d": {"electrons_per_atom": 8.6, "centre_eV": -4.88, "lower_mark_eV": -6.6, "upper_mark_eV": -1.4}, "F 2p": {"electrons_per_atom": 5.6, "centre_eV": -2.54, "lower_mark_eV": -5.1, "upper_mark_eV": -1.2}}, "shares_within_0.3_eV_of_the_valence_band_top_percent": {"F 2p": 65, "Ag 4d": 32, "Sr 4d": 1, "the rest": 2}, "shares_within_0.3_eV_of_the_conduction_band_bottom_percent": {"F 2p": 59, "Ag 4d": 38, "Sr 4d": 1, "the rest": 3}, "shares_of_the_highest_filled_state_percent": {"F 2p": 67, "Ag 4d": 31, "the rest": 2}, "shares_of_the_lowest_empty_state_percent": {"F 2p": 56, "Ag 4d": 39, "Sr 4d": 2, "the rest": 3}}, "ground_state": {"method": "r²SCAN", "program": "our DFT code", "energy_above_hull_meV_per_atom": 0, "magnetic_order": "antiferromagnetic"}, "notes_on_the_results": {"notes": ["The remaining notes are on the crystal's structure and ground state.", "The crystal's relaxation moved far from the starting structure.", "Without a U, the gap in r²SCAN of a compound with moments on an open d shell can be several times too narrow."]}, "run_times": {"this_property": ["Our DFT code, r²SCAN single point with density of states, 2 runs (16 atoms, 120 k-points, 864-point k-mesh for the density of states, spin-polarised): 97 s to 2.0 min each on 16 vCPUs (AMD EPYC).", "Of these, the runs added for the analysis of the shells (methods run: r²SCAN) used 31 vCPU-minutes.", "Of these, the runs added for the analysis of the band edges (methods run: r²SCAN) used 26 vCPU-minutes.", "A calculation may also rest on runs that weren't added for it."]}}